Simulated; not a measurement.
{"formula": "KAuSe2", "space_group": "P4/mbm", "property": "Seebeck coefficient against doping and temperature", "of": {"carriers": "electrons"}, "method": {"name": "Boltzmann equation at a constant relaxation time, on r²SCAN's bands with spin–orbit coupling and without rVV10", "program": "The DFT code and BoltzTraP2 26.3.1", "known_error": "In our tests on 18 doped crystals with gaps under 1 eV in r²SCAN, it missed 76 measured coefficients by 24 μV/K in the median, and nine in ten by under 100."}, "notes": ["BoltzTraP2 interpolated the bands from 264 k-points that symmetry leaves distinct, and misses further points near the edges by about 1 meV.", "Each mass is that of one parabolic band with as many electrons and the same conductivity or Seebeck coefficient. Those are of the electrons alone, and count the undoped crystal's own among them.", "While one sign of carrier conducts, the coefficient depends on how the relaxation time changes with energy, and not on its length. The second set of values has scattering in proportion to the density of states, which in doped crystals missed measurements by more, nearly always falling short, and sometimes had the wrong sign.", "Doping only moves the Fermi level in the static crystal's bands, which is crude at 10²¹ per cm³. Phonon drag and polarons are left out, and whether the crystal can be so doped or so heated isn't calculated."], "caution": "Some of these results are doubtful; see the notes after them.", "structure": {"cell": {"a": 7.643, "c": 3.679}, "sites": [["K", "2a", 0, 0, 0], ["Au", "2d", 0, 0.5, 0], ["Se", "4h", 0.155, 0.655, 0.5]], "relaxed_in": "r²SCAN+rVV10", "starting_structure": "a measured one from the Crystallography Open Database"}, "values": {"net_doping_per_cm3": [1e+18, 1e+19, 1e+20, 1e+21], "seebeck_coefficient_microvolt_per_K": {"300 K": [-660, -463, -271, -110], "600 K": [-749, -552, -354, -165], "900 K": [-472, -577, -390, -194]}, "seebeck_coefficient_with_scattering_by_density_of_states_microvolt_per_K": {"300 K": [-589, -392, -204, -78], "600 K": [-706, -510, -316, -152], "900 K": [-286, -554, -378, -196]}, "seebeck_coefficient_by_axis_microvolt_per_K": {"a": {"300 K": [-636, -438, -244, -75], "600 K": [-698, -505, -308, -112], "900 K": [313, -435, -334, -134]}, "c": {"300 K": [-664, -467, -274, -114], "600 K": [-755, -557, -360, -169], "900 K": [-683, -590, -395, -198]}}, "conductivity_over_relaxation_time_1e18_per_ohm_m_s": {"300 K": [0.04, 0.4, 3.9, 36], "600 K": [0.036, 0.36, 3.5, 34], "900 K": [0.073, 0.34, 3.3, 32]}, "conductivity_over_relaxation_time_by_axis_1e18_per_ohm_m_s": {"a": {"300 K": [0.0079, 0.078, 0.75, 5.4], "600 K": [0.0053, 0.053, 0.52, 4.0], "900 K": [0.023, 0.042, 0.38, 3.1]}, "c": {"300 K": [0.1, 1.0, 10, 97], "600 K": [0.097, 0.96, 9.6, 93], "900 K": [0.17, 0.93, 9.2, 89]}}, "undoped_seebeck_coefficient_microvolt_per_K": {"600 K": -392, "900 K": -287}, "undoped_seebeck_coefficient_with_scattering_by_density_of_states_microvolt_per_K": {"600 K": 57, "900 K": -53}, "undoped_seebeck_coefficient_by_axis_microvolt_per_K": {"a": {"600 K": 605, "900 K": 479}, "c": {"600 K": -938, "900 K": -652}}, "undoped_conductivity_over_relaxation_time_1e18_per_ohm_m_s": {"600 K": 0.0014, "900 K": 0.059}, "undoped_conductivity_over_relaxation_time_by_axis_1e18_per_ohm_m_s": {"a": {"600 K": 0.00076, "900 K": 0.029}, "c": {"600 K": 0.0028, "900 K": 0.12}}, "undoped_carriers_of_each_sign_per_cm3": {"600 K": 2.7e+16, "900 K": 1.2e+18}, "fermi_level_above_the_conduction_band_bottom_eV": {"300 K": [-0.13, -0.07, -0.01, 0.09], "600 K": [-0.32, -0.2, -0.08, 0.06], "900 K": [-0.49, -0.35, -0.17, 0.03]}, "conductivity_mass_in_electron_masses": {"300 K": [0.71, 0.71, 0.72, 0.78], "600 K": [0.79, 0.79, 0.79, 0.83], "900 K": [0.85, 0.85, 0.85, 0.88]}, "seebeck_mass_in_electron_masses": {"300 K": [3.6, 3.7, 3.7, 4.0], "600 K": [3.6, 3.6, 3.6, 3.5], "900 K": [3.2, 3.2, 3.2, 3.0]}, "highest_power_factor_over_relaxation_time_1e10_W_per_m_K2_s": {"300 K": 45, "600 K": 92, "900 K": 120}, "doping_at_that_power_factor_per_cm3": {"300 K": 7e+20, "600 K": 1e+21, "900 K": 1e+21}, "seebeck_coefficient_at_that_power_factor_microvolt_per_K": {"300 K": -131, "600 K": -168, "900 K": -194}, "gap_of_these_bands_eV": 0.97}, "ground_state": {"method": "r²SCAN+rVV10", "program": "dft", "energy_above_hull_meV_per_atom": 0, "magnetic_order": "none"}, "notes_on_the_results": {"notes": ["The undoped crystal's own electrons and holes change the coefficient by 10 μV/K or more up to 10¹⁹ per cm³ at 900 K, and the second set's often at heavier doping and lower temperature too. Those values hang on the gap, and on giving electrons and holes the same relaxation time. r²SCAN usually makes a gap too narrow. HSE06 gives these bands a gap of 1.60 eV.", "The bands have a gap of 0.97 eV, against a gap of 0.98 eV without spin–orbit coupling.", "Within 0.3 eV of their bottom, the conduction bands have minima at a point near k = (0.5, 0.5, 0.22) (2 valleys, shared by 2 bands). Here k is in the reciprocal axes of the conventional cell. Valleys with a barrier of under 15 meV between them count as one.", "The undoped values hang on the gap, and the coefficient above all on the assumption that electrons and holes have the same relaxation time. At 600 K the two sets disagree even in its sign, so the bands alone don't settle it. At 600 K they hold only for a perfect crystal, since a real one's defects can outnumber so few carriers. At 300 K the gap is too wide for the sums to give them.", "The values without an axis are for grains of all orientations side by side. It can conduct under 5% as well in the plane of a and b as it does at best, so the coefficient there is of little use, and a few carriers of the other sign can set it.", "The highest power factor is sought among the dopings of 10¹⁷ to 10²¹ per cm³ that give the coefficient the carriers' own sign, and leave the Fermi level within 0.5 eV of the gap. At 900 K it is still rising at one of those limits.", "The remaining notes are on the crystal's structure and ground state.", "Learned potentials relaxed some other structures of this formula and put them higher, and DFT didn't calculate them, so one may still be lower.", "At its size, the gap in r²SCAN+rVV10 is typically 20 to 40% too narrow, by our tests, and can be under half the real one."]}, "run_times": {"this_property": ["r²SCAN single point, 2 runs (8 atoms): 6 s (54 k-points) and 15 s (180 k-points) on 4 vCPUs (AMD EPYC).", "r²SCAN single point with band energies, 4 runs (8 atoms, 54 k-points): from 8 s (bands at 11 k-points) to 12 s (bands at 54 k-points) on 4 vCPUs (AMD EPYC), summing to 39 s.", "r²SCAN+SOC single point with band energies, 3 runs (8 atoms, 54 k-points): from 10 s (bands at 30 k-points) to 29 s (bands at 157 k-points) on 16 vCPUs (AMD EPYC), summing to 60 s.", "BoltzTraP2, band interpolation and Boltzmann transport (8 atoms, 8 bands, 264 irreducible k-points): 5 s on 4 vCPUs (AMD EPYC).", "BoltzTraP2, band interpolation and search for valleys (8 atoms, 8 bands, 264 irreducible k-points): 3 s on 4 vCPUs (AMD EPYC).", "Together these used 21 vCPU-minutes."]}}